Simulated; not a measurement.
{"property": "adsorption energy", "adsorbate": "EtCOOH", "adsorbate_name": "propionic acid", "adsorbate_formula": "C3H6O2", "surface": "bare Rh(111)", "series": ["Adsorption of the carboxylic acids, RCOOH, on bare Rh(111), changing the group R", "Adsorption of ethyl compounds, EtX, on bare Rh(111), changing the head group X", "Adsorption of EtCOOH on the close-packed faces of bare metals, changing the metal"], "definition": "The energy of the slab with one adsorbate, less those of the relaxed clean slab and the free adsorbate, so that a negative one means binding. It has no zero-point, thermal or spin–orbit term.", "method": "Plane-wave PAW DFT, with a dipole correction and Gaussian smearing of 0.2 eV, extrapolated to none. r²SCAN+rVV10 relaxed the slabs at a cutoff of 570 eV with a shifted 2×2 mesh, and their energies are single points with a Γ-centred 3×3 mesh. rev-vdW-DF2 and vdW-DF2 each relaxed the lowest structure and its references again, with no search of its own (so a looser form may be lower in it) and with the slab scaled to its own lattice, at 510 eV (570 for vdW-DF2). The free adsorbate is in a box, at Γ with 0.01 eV of smearing, relaxed from a conformer that the learned potential OrbMol chose. The DFT code's cutoffs are the middle of a smooth edge, and its single points have its search for lower electronic states. The slab's runs have no spin, though r²SCAN+rVV10 would lower the clean one's free energy at this smearing by 0.10 eV by making it magnetic, which is probably an artefact.", "slab": "The slab was cut from the bulk crystal, with 4 atomic layers. The lowest 2 are held at the bulk's places. Its cell has 64 Rh, and one adsorbate on one side, which is 1.01 per nm².", "search": "The learned potential PET-MAD with D3 and another learned potential proposed poses from 240 starts and 48 further moves. DFT took a few steps in 10 trials, and went on to relax 5. The search was for the whole molecule, and didn't look for its reactions, whose products may lie much lower. Starts were put in contact, so a barrier may lie between the gas and a structure here.", "known_errors": "Against 16 measured energies of NH₃ and small organic molecules on Cu, Ag, Au and Pt, r²SCAN+rVV10 failed our check. It missed them by 0.22 eV on average (31% of their mean), always binding too strongly, and changes between like cases by 0.22 eV (42%). The other methods' errors in the energies were 11% in rev-vdW-DF2, 34% in vdW-DF2 and 55% in RPBE (4 cases). Against the RPA on its own structures, on Cu, Ru, Mo and TiN, r²SCAN+rVV10 bound molecules more strongly by 0.42 eV on average (44%, in 38 cases), and atoms and radicals by 0.45 eV (12%, in 17). rev-vdW-DF2 did so by 21% and 13%. In 70 random cases, two searches that were at least as thorough as this one differed by over 0.05 eV in five (by up to 1.2 eV, or about 50%), and in a sixth only one of them found a minimum with the molecule whole. So a lower structure is missed in a few per cent or more. In 25 cases, 1.3 to 2 times the area moved the energy by 0.02 eV on average (1%), and 0.19 at most. On ten metallic faces two more held layers moved CO's and O's energies by 0.06 eV on average (2%), and by 0.13 at most.", "adsorption_energy_eV": {"r²SCAN+rVV10": -1.07, "rev-vdW-DF2": -0.87, "vdW-DF2": -0.63}, "agreement": "The 3 functionals agree on the sign. They span 0.44 eV, or 41% of r²SCAN+rVV10's value.", "log10_of_the_desorption_rate_per_s": {"about": "Only an estimate, which takes the binding energy for the barrier. Its prefactor of 1e16 per second is assumed, and could be off by two or three powers of ten. Each 0.1 eV of error in the energy is about another, and r²SCAN+rVV10 mostly binds too strongly, so the true rate is probably higher, and may lie outside the range. A reaction may come first.", "150 °C": {"r²SCAN+rVV10": 3, "range_over_the_functionals": [3, 8]}, "300 °C": {"r²SCAN+rVV10": 7, "range_over_the_functionals": [7, 10]}}, "in_r²SCAN+rVV10": {"geometry": {"about": "A bond here is a distance within 0.4 Å of the sum of two covalent radii, or 0.3 Å with H.", "binding": "1 of its O is bonded to 1 Rh of the surface.", "bonds_to_the_surface": {"adsorbate O (which had bonds to 1 C) to surface Rh": {"ang": [2.11], "bond_index_ICOBI": [0.26]}}, "height_of_its_lowest_O_over_the_outermost_Rh_ang": 2.18, "its_most_changed_bonds_free_and_adsorbed_ang": {"C–O": [[1.356, 1.31], [1.204, 1.235]], "O–H": [[0.968, 1.004]]}, "largest_move_in_the_slab_but_for_H_ang": {"Rh": 0.1}, "shortest_distance_to_its_periodic_images_ang": 7.13}, "parts_of_the_energy_eV": {"straining_the_slab": 0.05, "straining_the_adsorbate": 0.13, "joining_the_two_in_those_shapes": -1.25}, "rVV10's_term_within_the_whole_eV": -0.34, "bader_charges_e": {"net_on_the_adsorbate's_atoms": 0.01, "at_its_closest_bonds_before_and_after": {"adsorbate O (which had bonds to 1 C)": [-1.23, -1.2], "surface Rh": [-0.06, 0.15]}}, "dipole_of_the_free_adsorbate_debye": 1.65, "work_function_clean_and_covered_eV": [5.23, 4.2], "d_band_centre_of_the_clean_site_from_the_fermi_level_eV": {"Rh": -1.91}, "other_relaxed_structures": [{"binding": "1 of its O is bonded to 1 Rh of the surface.", "closest_bonds": ["adsorbate O (which had bonds to 1 C) to surface Rh, 2.12 Å"], "energy_from_the_same_zero_eV": -1.04}, {"binding": "1 of its C is bonded to 1 Rh of the surface; 2 of its O are each bonded to 1 Rh of the surface.", "closest_bonds": ["adsorbate C (which had bonds to 1 C and 2 O) to surface Rh, 2.10 Å", "adsorbate O (which had bonds to 1 C) to surface Rh, 2.05 Å"], "energy_from_the_same_zero_eV": -0.82}], "structure": {"about": "In Å, from the slab's nearest atom, with z along the outward normal.", "cell_ang": [[10.714, 0.0, 0.0], [-5.357, 9.279, 0.0], [0.0, 0.0, 27.0]], "adsorbate": ["C -0.23 1.54 4.55", "C -0.14 0.03 4.44", "C -0.07 -0.46 3.03", "O -0.05 0.34 2.08", "O -0.02 -1.76 2.90", "H -0.28 1.84 5.59", "H 0.65 2.01 4.09", "H -1.11 1.92 4.03", "H 0.73 -0.37 4.96", "H -1.01 -0.46 4.90", "H 0.02 -2.01 1.93"], "nearest_atoms_of_the_slab": ["Rh 0.00 0.00 0.00", "Rh 1.35 -2.33 -0.10", "Rh -1.35 -2.33 -0.10", "Rh -1.35 2.34 -0.10", "Rh 1.34 2.34 -0.11", "Rh 0.00 -4.64 -0.09", "Rh -2.70 0.00 -0.10", "Rh 2.70 0.00 -0.10", "Rh 0.00 -1.53 -2.22", "Rh 2.68 -4.63 -0.10"]}}, "as_the_other_functionals_relaxed_it": {"rev-vdW-DF2": {"lattice_longer_by_percent": 0.6, "bond_from_its_O_to_Rh_ang": 2.12}, "vdW-DF2": {"lattice_longer_by_percent": 4.3, "bond_from_its_O_to_Rh_ang": 2.24}}, "orbital_levels_from_the_vacuum_eV": {"about": "An empty level within 1.2 eV of the vacuum is left out.", "r²SCAN+rVV10": {"free_adsorbate": {"highest_filled": -6.78}}}, "runs_below": "They are those on the slab with its adsorbate, and any that ran out of memory. The references' had like inputs, and are left out with their warnings. The first steps were stopped after six on purpose, which the DFT code can call a failure.", "run_times": ["relaxations with a learned potential, and not DFT (75 atoms): 32 s on one shared H100.", "search for poses with the learned potential PET-MAD-S 1.6.0 and D3 (75 atoms): 1,128 s on 16 vCPUs (Intel Xeon).", "r²SCAN+rVV10 first steps from several poses in the DFT code, 3 runs (75 atoms): 776 to 1,344 s each on 8 vCPUs (AMD EPYC, Intel Xeon).", "r²SCAN+rVV10 relaxation, 5 runs (75 atoms): 86 to 1,402 s each on 8 vCPUs (AMD EPYC, Intel Xeon).", "r²SCAN+rVV10 single point, 3 runs (75 atoms): 317 to 2,034 s each on 8 vCPUs (AMD EPYC, Intel Xeon).", "rev-vdW-DF2 relaxation (75 atoms): 275 s on 8 vCPUs (AMD EPYC).", "rev-vdW-DF2 single point (75 atoms): 101 s on 8 vCPUs (AMD EPYC).", "vdW-DF2 relaxation (75 atoms): 369 s on 8 vCPUs (AMD EPYC).", "vdW-DF2 single point (75 atoms): 229 s on 8 vCPUs (Intel Xeon)."]}